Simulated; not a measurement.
{"title": "A matched pair for the selective deposition of W: WCl₅, with AcOH as the inhibitor, on W(110) and on SiO₂", "precursor": "WCl₅ [tungsten pentachloride]", "inhibitor": "AcOH [acetic acid]", "co-reactant": "H₂ [hydrogen]", "series": ["Selective deposition: each precursor, after AcOH [acetic acid], on two surfaces. The first is bare W(110), and the second is amorphous SiO₂ with 4.1 OH per nm²", "Selective deposition: WCl₅ [tungsten pentachloride], after each inhibitor, on two surfaces. The first is bare W(110), and the second is amorphous SiO₂ with 4.1 OH per nm²"], "method": "Plane-wave PAW DFT, on periodic slabs. Learned potentials quenched any glass and proposed the poses and paths, and r²SCAN+rVV10 refined the lowest, so it gives the structures, bond lengths and charges. The other functionals' energies are single points on those structures, with hybrids only where the slab has a gap. A lower pose or path may exist, and only a few sorts of first reaction were searched. On a layer those were up to three sorts at what is left of the surface, and one attack on the inhibitor.", "known_errors": "Such calculations failed our test of whether they predict a measured selectivity. A kinetic rule, which we fixed beforehand, turned their energies into a call of growth on one surface, on the other, or with no selectivity. It was right for 22 of 50 published cases (44%), where always saying “no selectivity” is right for 25. Of the 25 selective cases it got 6 and had 3 backwards, and it called 9 of the other 25 selective. Where all the functionals agreed it was right for 19 of 38. On 24 further cases it got 11, as does that same guess. This tests the slabs, the energies and that rule together, and says nothing of any one energy's accuracy. The simpler comparisons of rates that are given here weren't tested themselves, and neither they nor the methods' agreement should be read as a forecast of whether or where a film grows. Each surface is one small, ideal patch, which is taken to stay as it is. A rate is that of the most reactive site that was found, however scarce, so a face with few such sites can seem as reactive as one with many. Steps, grain boundaries, dirt, later reactions, the precursor's decomposition in the gas and the growth of nuclei are left out, so a ratio of first steps' rates isn't a film's selectivity. This method's transition states missed our check against measurements: r²SCAN+rVV10 put 18 of 19, mostly of small molecules on silicon and metals, lower against the gas than experiments do, and was off by 0.38 eV on average (76% of their mean size, or 3.7 decades in a rate at 250 °C), and rev-vdW-DF2 by 0.30 eV (59%). A second check judged r²SCAN+rVV10's mean errors by pass marks that we fixed beforehand. Its measurements are mostly of small molecules, and its desorptions mostly of weakly bound ones, near 200 K. The 55 free-energy barriers to desorption from metals were 22% off, mostly too high, which passes, but is no better than guessing one value for all (rev-vdW-DF2 was 30% off, mostly too low, and misses). Without Au and Ag r²SCAN+rVV10's error is 32%, which would miss. The 31 on bare oxides and graphite were 18% off, which passes (rev-vdW-DF2 was 29% off, and misses). The 20 prefactors of desorption were 1.5 decades off, mostly too high, which only just passes, but is no better than guessing one value for all. The 16 free-energy barriers to a first reaction on metals were 26% off, mostly too low, which misses (rev-vdW-DF2 was 26% off, mostly too low, and misses). The 14 free-energy barriers to a layer's decomposition on metals were 51% off, mostly too high, which misses, and is no better than guessing one value for all (rev-vdW-DF2 was 50% off, and misses). The worst was four times too high, in a perfect layer that left its fragments no free site, and 3 more layers gave no value. The 10 chances that a precursor reacts at a collision were 4.2 decades off, too high in 8, which misses, and is no better than guessing one value for all (rev-vdW-DF2 was 4.0 decades off, too high in 8, and misses). About half of those references are our estimates from the dose that saturates a face, whereas the calculation is for its best site. The 12 chances that H₂ or CH₄ reacts at a collision with a metal were 1.6 decades off, too high in 12, which passes (rev-vdW-DF2 was 1.0 decades off, too high in 10, and passes). The 43 full layers' densities were 27% off, which misses. On metals the outcome was right for 42 of 43 molecules that react on heating, and 18 of 27 that leave whole, which misses. Another 5 of its slowest cases hadn't ended. No rate was checked for a precursor of Mo, Ru or Hf, on a native oxide, or for any precursor on a layer. The SiO₂ slab isn't in its lowest form. The values here count from the slab as it was prepared, unless they say otherwise.", "definitions": "Energies are electronic ones, in eV, with no zero-point term. A binding energy, a top and a reaction energy count from the surface and the molecule apart, and are negative where they lie lower. A reaction's top is its highest saddle, or what stands in for one, and its products may lie higher still. Its barrier is that top above the whole molecule's bound state, as it's given. No barrier was searched between that state and the gas or a path's start, so the desorption barrier is taken as the binding's size. A reaction's values are those of the site where its path was followed, and its product may lie lower at another. A table of the fastest reaction's rates takes each method's own fastest at each temperature. But on a layer each reaction's way in from the gas was followed too, and gives the top where it's the harder step. A layer's loss counts from the intact layer, with any co-reactant apart. It's that of one of the better-held molecules, so a weaker one may go sooner, and the last ones later. A method that has no value for it is given r²SCAN+rVV10's in the fates. Those and the uptakes are a freshly dosed layer's, before any co-reactant. A star marks what is bound to the surface, and ·H a molecule or ligand that has taken up a hydrogen.", "rates": {"about": "Rates are by transition-state theory, from each named method's energies on r²SCAN+rVV10's structures, with a value for each temperature. The spread is the range of the methods' logarithms. rev-vdW-DF2 and optB88-vdW are close kin, so their agreement shows little. Gases are ideal, with their translation, rigid rotation, symmetry number and spin. Calculated vibrations are r²SCAN+rVV10's harmonic ones, of the whole molecule and of the surface's light atoms that it engages. A small imaginary one counts as real, and any under 50 cm⁻¹ is raised to that. Vibrations from the clean face are r²SCAN+rVV10's harmonic ones for the same sort of state without the inhibitor, so they leave out any entropy that crowding takes. Estimated vibrations come from a rule of ours, which turns a gas's rigid motions into soft vibrations and is fitted to calculated ones, so their prefactors are only typical ones. On 919 calculated states, most of them outside that fit, it misses the free energy's thermal part by 12% on average (about 13-fold in a rate at 280 °C), and by far more with bulky ligands, so it's shifted to match a like calculated state where there is one. Every site is taken to cover 0.2 nm², to match the calculated one, to ignore its neighbours and to trap each molecule that strikes it while it's empty. Desorption follows from that by detailed balance. “At once” marks a constant over kT/h, about 10¹³ s⁻¹, where this theory fails and no spread is given. A reaction's rate is how fast an unreacted site is converted for good, if that were its only reaction. A product can fall back until its by-product leaves, or until a further step uses it up, which is assumed to take a second. Only the time that a site spends unreacted is counted, so a rate can exceed that step's. A reaction with no barrier, whose product lies below the bound molecule, is taken straight from the gas, with no wait as that molecule, so its rate is an upper limit. A layer's group that leaves as a molecule counts as lost only once it's in the gas. An H atom that splits off an arriving molecule on a metal is assumed not to return. The rate includes the wait for a molecule, so it can't exceed the collisions, and methods that all reach that limit may still differ on the barrier. Tunnelling, other conformers and a weakly bound molecule's free gliding are left out, so the spread isn't the whole error. These are single steps on an ideal face, and not rates of growth.", "celsius": [250, 400, 550], "pressures_Pa": {"precursor": 10, "inhibitor": 100, "co-reactant": 100}}, "surfaces": {"W(110)": {"is": "bare W(110)", "work_function_eV": {"r²SCAN+rVV10": 4.99}}, "SiO₂": {"is": "amorphous SiO₂ with 4.1 OH per nm²", "note": "This is one patch of 1.5 nm² of one glass, whose sites differ from each other and from other patches'. It has strained small rings, and hollows about 5 Å deep.", "slab's_band_edges_from_the_vacuum_eV": {"r²SCAN+rVV10": {"highest_filled": -8.15, "lowest_empty": -1.93}, "HSE06-D3(BJ)": {"highest_filled": -9.09, "lowest_empty": -1.75}}}}, "precursor_on_the_clean_surfaces": {"W(110)": {"doubts": ["Some of these results are doubtful; see the notes after them."], "whole_molecule": {"held_by": "4 bonds between its W and the face's W and 6 bonds between its Cl and the face's W", "shortest_distances_Å": {"its W to the face's W": 2.71, "its Cl to the face's W": 2.43}, "its_most_stretched_bond": "W–Cl, by 15%", "bader_charge_of_the_bound_molecule_e": -1.65, "binding_energy_eV": {"r²SCAN+rVV10": -6.14, "rev-vdW-DF2": -5.65, "optB88-vdW": -5.49, "spread": "0.65 eV (11%)"}, "vibrations": "calculated", "desorption": {"log10_prefactor_per_second_at_400_C": 18.1, "log10_rate_constant_per_second": {"r²SCAN+rVV10": [-39.7, -26.8, -18.6], "rev-vdW-DF2": [-35.1, -23.2, -15.7], "optB88-vdW": [-33.5, -22.0, -14.7], "spread": [6.2, 4.8, 3.9]}}}, "fastest_reaction_by_r²SCAN+rVV10_at_400_C": {"equation": "WCl₅ → WCl₄* + Cl*", "doubts": ["Some of these results are doubtful; see the notes after them."], "sort": "scission of its W–Cl bond", "bader_charge_of_the_gas's_atoms_at_its_end_e": -1.9, "vibrations": "calculated", "notes_on_the_results": {"doubts": ["No barrier was found on the path to its product, so its rate is an upper limit."]}}, "notes_on_the_results": {"doubts": ["The search for poses also met a reacted state (WCl₅ → WCl₃* + Cl* + Cl*) at about -7.0 eV in r²SCAN+rVV10, below the bound molecule and every product on the surface that is given. No path to it is given, so the molecule may be held more firmly than these values and rates suggest."]}}, "SiO₂": {"cell": "1.45 nm², 101 atoms before the gas, 1×1 k-points and 540 eV", "whole_molecule": {"held_by": "1 bond between its W and the face's O and 3 hydrogen bonds between its Cl and the face's H", "shortest_distances_Å": {"its W to the face's O": 2.2, "its Cl to the face's H": 2.15}, "its_most_stretched_bond": "W–Cl, by 5%", "bader_charge_of_the_bound_molecule_e": -0.04, "binding_energy_eV": {"r²SCAN+rVV10": -1.17, "rev-vdW-DF2": -0.98, "optB88-vdW": -1.15, "HSE06-D3(BJ)": -1.2, "spread": "0.22 eV (19%)"}, "vibrations": "calculated", "desorption": {"log10_prefactor_per_second_at_400_C": 17.8, "log10_rate_constant_per_second": {"r²SCAN+rVV10": [7.5, 9.8, 11.3], "rev-vdW-DF2": [9.3, 11.2, 12.4], "optB88-vdW": [7.7, 10.0, 11.4], "HSE06-D3(BJ)": [7.2, 9.6, 11.0], "spread": [2.1, 1.6, 1.4]}}}, "fastest_reaction_by_r²SCAN+rVV10_at_400_C": {"equation": "O–H* + WCl₅ → O–WCl₄* + HCl", "doubts": ["Some of these results are doubtful; see the notes after them."], "sort": "exchange of its Cl with the face's O–H", "lengths_at_its_top_Å": {"O–H, parting": 2.39, "H–Cl, forming": 1.3, "W–O, forming": 1.86}, "reaction_energy_with_the_by_product_in_the_gas_eV": {"r²SCAN+rVV10": -0.64, "rev-vdW-DF2": -0.42, "optB88-vdW": -0.58, "HSE06-D3(BJ)": -0.64, "spread": "0.22 eV (34%)"}, "the_same_with_the_product_settled_to_a_lower_form_which_the_rates_do_not_use_eV": {"r²SCAN+rVV10": -0.91, "rev-vdW-DF2": -0.72, "optB88-vdW": -0.87, "HSE06-D3(BJ)": -0.96, "spread": "0.24 eV (26%)"}, "desorption_barrier_of_the_by_product_eV": "The products lie under 0.1 eV higher apart than where the path ended, which may be a strained state.", "vibrations": "calculated", "log10_prefactor_per_second_at_400_C": 13.7, "notes_on_the_results": {"doubts": ["Another proposed path, which might be lower, came to nothing in DFT.", "Its saddle is very loose, or another motion's."]}}, "other_reactions": [{"equation": "WCl₅ → WCl₄* + Cl*"}]}}, "inhibitor_on_the_clean_surfaces": {"W(110)": {"doubts": ["Some of these results are doubtful; see the notes after them."], "whole_molecule": {"held_by": "1 bond between its C and the face's W and 3 bonds between its O and the face's W", "shortest_distances_Å": {"its C to the face's W": 2.2, "its O to the face's W": 2.11}, "its_most_stretched_bond": "C–O, by 21%", "bader_charge_of_the_bound_molecule_e": -1.06, "binding_energy_eV": {"r²SCAN+rVV10": -2.12, "rev-vdW-DF2": -1.82, "optB88-vdW": -1.83, "spread": "0.30 eV (14%)"}, "vibrations": "calculated", "desorption": {"log10_prefactor_per_second_at_400_C": 18.6, "log10_rate_constant_per_second": {"r²SCAN+rVV10": [-1.2, 3.3, 6.0], "rev-vdW-DF2": [1.7, 5.5, 7.9], "optB88-vdW": [1.6, 5.4, 7.8], "spread": [2.9, 2.2, 1.9]}}}, "fastest_reaction_by_r²SCAN+rVV10_at_400_C": {"equation": "AcOH → OAc* + H*, by O–H scission", "sort": "scission of its O–H bond", "lengths_at_its_top_Å": {"O–H, parting": 1.28}, "bader_charge_of_the_gas's_atoms_at_its_end_e": -1.18, "reaction_energy_eV": {"r²SCAN+rVV10": -3.07, "rev-vdW-DF2": -2.72, "optB88-vdW": -2.76, "spread": "0.35 eV (11%)"}, "vibrations": "calculated and estimated", "log10_prefactor_per_second_at_400_C": 15.2}, "other_reactions": [{"equation": "AcOH → C₂H₃O₂* + H*, by C–H scission", "doubts": ["Some of these results are doubtful; see the notes after them."], "r²SCAN+rVV10": {"reaction_energy_eV": -2.24}, "notes_on_the_results": {"doubts": ["Its reaction energy is that of a lower form of the product, to which no way was calculated."]}}], "notes_on_the_results": {"doubts": ["The bound molecule has a bond far longer than in the gas (C–O, by 21%), so it's only loosely called whole."]}}, "SiO₂": {"cell": "1.45 nm², 101 atoms before the gas, 1×1 k-points and 540 eV", "whole_molecule": {"held_by": "2 hydrogen bonds between its O and the face's H and 1 hydrogen bond between its H and the face's O", "shortest_distances_Å": {"its O to the face's H": 1.74, "its H to the face's O": 1.82}, "bader_charge_of_the_bound_molecule_e": 0.03, "binding_energy_eV": {"r²SCAN+rVV10": -1.1, "rev-vdW-DF2": -1.05, "optB88-vdW": -1.18, "HSE06-D3(BJ)": -1.12, "ωB97M-V": -1.06, "spread": "0.13 eV (12%)"}, "vibrations": "calculated", "desorption": {"log10_prefactor_per_second_at_400_C": 17.6, "log10_rate_constant_per_second": {"r²SCAN+rVV10": [8.2, 10.3, 11.6], "rev-vdW-DF2": [8.7, 10.7, 11.9], "optB88-vdW": [7.4, 9.7, 11.1], "HSE06-D3(BJ)": [8.0, 10.2, 11.5], "ωB97M-V": [8.6, 10.6, 11.8], "spread": [1.3, 1.0, 0.8]}}}, "fastest_reaction_by_r²SCAN+rVV10_at_400_C": {"equation": "OH* + AcOH → OAc* + H₂O", "sort": "condensation of its O–H with the face's O–H group", "lengths_at_its_top_Å": {"O–H, parting": 1.17, "Si–O, parting": 1.78, "H–O, forming": 1.22, "Si–O, forming": 1.84}, "reaction_energy_with_the_by_product_in_the_gas_eV": {"r²SCAN+rVV10": 0.02, "rev-vdW-DF2": 0.08, "optB88-vdW": -0.01, "HSE06-D3(BJ)": 0.03, "ωB97M-V": -0.02, "spread": "0.10 eV"}, "the_same_with_the_product_settled_to_a_lower_form_which_the_rates_do_not_use_eV": {"r²SCAN+rVV10": -0.14, "rev-vdW-DF2": -0.14, "optB88-vdW": -0.2, "HSE06-D3(BJ)": -0.17, "ωB97M-V": -0.16, "spread": "0.06 eV (43%)"}, "desorption_barrier_of_the_by_product_eV": {"r²SCAN+rVV10": 0.55, "rev-vdW-DF2": 0.53, "optB88-vdW": 0.59, "HSE06-D3(BJ)": 0.54, "ωB97M-V": 0.48, "spread": "0.11 eV (20%)"}, "vibrations": "calculated", "log10_prefactor_per_second_at_400_C": 12.3}, "other_reactions": [{"equation": "AcOH → OAc* + H*, by O–H scission, opening one of the face's Si–O bonds", "doubts": ["Its top is the highest structure on the lowest way through all that DFT's search calculated, and may be no true saddle.", "Some of these results are doubtful; see the notes after them."], "r²SCAN+rVV10": {"reaction_energy_eV": -0.92}, "notes_on_the_results": {"doubts": ["At 400 °C its product mostly falls back.", "Its top has no imaginary vibration among the atoms that were moved, so it's very flat, or needs more of the face to move."]}}]}}, "inhibitor_layers": {"W(110)": {"molecules_in_the_cell": 11, "molecules_per_nm2": 7.4, "height_Å": 4.7, "bonds_to_the_face": {"O–W": {"for_each_molecule": 1.9, "mean_Å": 2.08}}, "share_of_the_face_hidden_from_above": 0.98, "widest_opening_from_above_Å": 0.5, "widest_opening_with_one_missing_Å": 0.9, "energy_of_adding_the_first_eV": {"r²SCAN+rVV10": -2.27, "rev-vdW-DF2": -2.1, "optB88-vdW": -2.2, "spread": "0.17 eV (7%)"}, "loss_by_heat": {"equation": "C₂H₃O₂* → C₂H₃O* + O*", "doubts": ["An acid's layer on a metal may also decompose by C–H scission, which wasn't searched, and so may go far sooner than this.", "Some of these results are doubtful; see the notes after them."], "reaction_energy_eV": {"r²SCAN+rVV10": 2.0, "rev-vdW-DF2": 1.94, "optB88-vdW": 1.96, "spread": "0.06 eV (3%)"}, "vibrations": "calculated and estimated", "log10_rate_of_crossing_its_top_per_molecule_per_second": {"r²SCAN+rVV10": [-7.5, -2.8, 0.1], "rev-vdW-DF2": [-6.8, -2.3, 0.6], "optB88-vdW": [-7.2, -2.6, 0.3], "spread": [0.7, 0.5, 0.5]}, "notes_on_the_results": {"doubts": ["By r²SCAN+rVV10 at 400 °C its product mostly falls back, so its rate of crossing is an upper limit on its decomposing by this path.", "In C₂H₃O₂* → C₂H₃O* + O* nothing was followed to the gas. Its products lie where the path ended, which may be far above their lowest places. So the molecule may decompose nearly as fast as it crosses that top.", "The layer is crowded, in that its weakest molecule gains 1.5 eV less than a lone one in r²SCAN+rVV10. Any one molecule's loss can relieve that, so a fast loss may only thin the layer."]}}, "loss_by_H₂": {"equation": "C₂H₃O₂* + H₂ → AcOH + H*", "doubts": ["Some of these results are doubtful; see the notes after them."], "reaction_energy_with_the_by_product_in_the_gas_eV": {"r²SCAN+rVV10": 1.76, "rev-vdW-DF2": 1.6, "optB88-vdW": 1.8, "spread": "0.20 eV (11%)"}, "vibrations": "calculated", "log10_rate_per_molecule_per_second": {"r²SCAN+rVV10": [-12.2, -8.5, -6.2], "rev-vdW-DF2": [-12.7, -8.9, -6.5], "optB88-vdW": [-13.0, -9.2, -6.7], "spread": [0.8, 0.7, 0.5]}, "notes_on_the_results": {"doubts": ["The layer is crowded, in that its weakest molecule gains 1.5 eV less than a lone one in r²SCAN+rVV10. Any one molecule's loss can relieve that, so a fast loss may only thin the layer."]}}}, "SiO₂": {"form": "a layer of C₂H₃O₂ from AcOH, held by O–Si bonds, in place of some of the face's OH (AcOH + OH* → C₂H₃O₂* + H₂O)", "molecules_in_the_cell": 5, "molecules_per_nm2": 3.4, "height_Å": 2.2, "bonds_to_the_face": {"O–Si": {"for_each_molecule": 1.0, "mean_Å": 1.65}}, "hydrogen_bonds": {"the face's O–H to its O": {"for_each_molecule": 0.2, "mean_Å": 1.73}}, "share_of_the_face_hidden_from_above": 0.6, "widest_opening_from_above_Å": 4.5, "widest_opening_with_one_missing_Å": 7.0, "face's_protons_left_in_the_cell": {"O–H": 1}, "energy_of_adding_the_first_eV": {"r²SCAN+rVV10": -0.14, "rev-vdW-DF2": -0.14, "optB88-vdW": -0.2, "HSE06-D3(BJ)": -0.17, "ωB97M-V": -0.16, "spread": "0.06 eV (43%)"}, "loss_by_heat": {"equation": "C₂H₃O₂* + H* → AcOH", "doubts": ["Some of these results are doubtful; see the notes after them."], "reaction_energy_with_the_by_product_in_the_gas_eV": {"r²SCAN+rVV10": 1.58, "rev-vdW-DF2": 1.35, "optB88-vdW": 1.54, "HSE06-D3(BJ)": 1.57, "ωB97M-V": 1.6, "spread": "0.25 eV (16%)"}, "vibrations": "calculated", "log10_rate_per_molecule_per_second": {"r²SCAN+rVV10": [3.3, 5.9, 7.3], "rev-vdW-DF2": [4.8, 6.9, 8.1], "optB88-vdW": [3.9, 6.5, 7.9], "HSE06-D3(BJ)": [2.8, 5.3, 6.8], "ωB97M-V": [3.3, 5.8, 7.3], "spread": [2.0, 1.6, 1.3]}, "notes_on_the_results": {"doubts": ["The step C₂H₃O₂* + H* → AcOH uses up a cell's 1 remaining acidic H, so by itself it can take at most 1 of its 5 molecules, and only thins the layer.", "The layer is crowded, in that its weakest molecule gains 0.3 eV less than a lone one in r²SCAN+rVV10. Any one molecule's loss can relieve that, so a fast loss may only thin the layer."]}}, "loss_by_H₂": {"equation": "C₂H₃O₂* + H₂ → AcOH + H*", "doubts": ["Some of these results are doubtful; see the notes after them."], "reaction_energy_with_the_by_product_in_the_gas_eV": {"r²SCAN+rVV10": 1.15, "rev-vdW-DF2": 1.04, "optB88-vdW": 1.22, "HSE06-D3(BJ)": 1.04, "ωB97M-V": 1.14, "spread": "0.18 eV (16%)"}, "vibrations": "calculated", "log10_rate_per_molecule_per_second": {"r²SCAN+rVV10": [-12.8, -9.3, -7.0], "rev-vdW-DF2": [-12.8, -9.2, -7.0], "optB88-vdW": [-13.4, -9.7, -7.4], "HSE06-D3(BJ)": [-13.0, -9.4, -7.1], "ωB97M-V": [-14.5, -10.6, -8.1], "spread": [1.7, 1.4, 1.1]}, "notes_on_the_results": {"doubts": ["The layer is crowded, in that its weakest molecule gains 0.3 eV less than a lone one in r²SCAN+rVV10. Any one molecule's loss can relieve that, so a fast loss may only thin the layer."]}}}}, "precursor_on_a_full_layer": {"W(110)": {"note": "These take the layer as given, though r²SCAN+rVV10 doesn't show it to stay at 550 °C.", "cell": "1.48 nm², with 161 atoms in the slab and its layer, 2×2 k-points and a cutoff of 540 eV", "doubts": ["Some of these results are doubtful; see the notes after them."], "whole_molecule": {"held_by": "the charge that it has traded with the surface, with no bond or hydrogen bond, going by distances", "shortest_distances_Å": {"its Cl to an inhibitor's H": 2.68}, "height_of_its_W_above_the_undisturbed_layer's_highest_heavy_atom_Å": 3.5, "bader_charge_of_the_bound_molecule_e": -0.65, "binding_energy_eV": {"r²SCAN+rVV10": -1.33, "rev-vdW-DF2": -1.11, "optB88-vdW": -1.31, "spread": "0.22 eV (17%)"}, "vibrations": "estimated", "desorption": {"log10_prefactor_per_second_at_400_C": 17.0, "log10_rate_constant_per_second": {"r²SCAN+rVV10": [5.5, 8.1, 9.7], "rev-vdW-DF2": [7.6, 9.7, 11.0], "optB88-vdW": [5.7, 8.2, 9.8], "spread": [2.1, 1.6, 1.3]}}}, "notes_on_the_results": {"doubts": ["The bound precursor is partly or wholly an ion, with no bond to the face or the layer. Such ions repel, so this binding holds only for about one to a cell, and doesn't show that they would fill the sites. No hybrid checked that transfer of charge, which semilocal functionals tend to overstate."]}}, "SiO₂": {"note": "These take the layer as given, though r²SCAN+rVV10 doesn't show it to stay at 250 or 400 or 550 °C.", "cell": "1.45 nm², with 126 atoms in the slab and its layer, 1×1 k-points and a cutoff of 540 eV", "not_searched": ["The clean face's reaction WCl₅ → WCl₄* + Cl* wasn't searched here."], "whole_molecule": {"held_by": "bonding of its W to an inhibitor's O", "shortest_distances_Å": {"its W to an inhibitor's O": 2.07}, "height_of_its_W_above_the_undisturbed_layer's_highest_heavy_atom_Å": 0.2, "bader_charge_of_the_bound_molecule_e": -0.1, "binding_energy_eV": {"r²SCAN+rVV10": -1.3, "rev-vdW-DF2": -1.08, "optB88-vdW": -1.33, "HSE06-D3(BJ)": -1.27, "spread": "0.25 eV (19%)"}, "vibrations": "estimated", "desorption": {"log10_prefactor_per_second_at_400_C": 17.3, "log10_rate_constant_per_second": {"r²SCAN+rVV10": [5.4, 8.1, 9.7], "rev-vdW-DF2": [7.6, 9.8, 11.1], "optB88-vdW": [5.2, 7.9, 9.6], "HSE06-D3(BJ)": [5.7, 8.3, 9.9], "spread": [2.4, 1.9, 1.5]}}}, "fastest_reaction_by_r²SCAN+rVV10_at_400_C": {"equation": "[C₂H₃O₂]* + WCl₅ → Cl* + [C₂H₃O₂]WCl₄, where the inhibitor's group is in square brackets", "doubts": ["Some of these results are doubtful; see the notes after them."], "sort": "an attack at the O that anchors the inhibitor, with a ligand going to the face's Si", "lengths_at_its_top_Å": {"W–Cl, parting": 2.55, "O–Si, parting": 1.87, "W–O, forming": 2.39, "Cl–Si, forming": 2.52}, "reaction_energy_with_the_by_product_in_the_gas_eV": {"r²SCAN+rVV10": -0.23, "rev-vdW-DF2": -0.18, "optB88-vdW": -0.08, "HSE06-D3(BJ)": -0.11, "spread": "0.15 eV (65%)"}, "desorption_barrier_of_the_by_product_eV": {"r²SCAN+rVV10": 0.82, "rev-vdW-DF2": 0.75, "optB88-vdW": 1.11, "HSE06-D3(BJ)": 0.93, "spread": "0.36 eV (44%)"}, "vibrations": "estimated", "log10_prefactor_per_second_at_400_C": 13.2, "notes_on_the_results": {"doubts": ["Its saddle is so flat that the precursor's and the reacting atoms' vibrations show no unstable mode, so it may be only a shoulder."]}}, "other_reactions": [{"equation": "O–H* + WCl₅ → O–WCl₄* + HCl", "r²SCAN+rVV10": {"reaction_energy_with_the_by_product_in_the_gas_eV": -0.2}}]}}, "precursor_on_a_layer_with_one_molecule_missing": {"W(110)": {"note": "These take the layer as given, though r²SCAN+rVV10 doesn't show it to stay at 550 °C.", "cell": "1.48 nm², with 154 atoms in the slab and its layer, 2×2 k-points and a cutoff of 540 eV", "doubts": ["Some of these results are doubtful; see the notes after them."], "whole_molecule": {"held_by": "the charge that it has traded with the surface, with no bond or hydrogen bond, going by distances", "shortest_distances_Å": {"its Cl to an inhibitor's H": 2.73}, "height_of_its_W_above_the_undisturbed_layer's_highest_heavy_atom_Å": 3.5, "bader_charge_of_the_bound_molecule_e": -0.7, "binding_energy_eV": {"r²SCAN+rVV10": -1.49, "rev-vdW-DF2": -1.25, "optB88-vdW": -1.44, "spread": "0.24 eV (16%)"}, "vibrations": "estimated", "desorption": {"log10_prefactor_per_second_at_400_C": 17.0, "log10_rate_constant_per_second": {"r²SCAN+rVV10": [4.0, 6.9, 8.7], "rev-vdW-DF2": [6.3, 8.7, 10.2], "optB88-vdW": [4.5, 7.3, 9.0], "spread": [2.3, 1.8, 1.5]}}}, "other_reactions": [{"equation": "WCl₅ → WCl₄* + Cl*", "doubts": ["Some of these results are doubtful; see the notes after them."], "r²SCAN+rVV10": {"reaction_energy_eV": -0.63}, "notes_on_the_results": {"doubts": ["At 400 °C its product mostly falls back.", "The search moved inhibitors by up to 2.5 Å across the face, and the energies include that. No barrier to those moves was calculated, so the layer may block more than this shows."]}}], "notes_on_the_results": {"doubts": ["The bound precursor is partly or wholly an ion, with no bond to the face or the layer. Such ions repel, so this binding holds only for about one to a cell, and doesn't show that they would fill the sites. No hybrid checked that transfer of charge, which semilocal functionals tend to overstate."]}}, "SiO₂": {"note": "These take the layer as given, though r²SCAN+rVV10 doesn't show it to stay at 250 or 400 or 550 °C.", "cell": "1.45 nm², with 121 atoms in the slab and its layer, 1×1 k-points and a cutoff of 540 eV", "not_searched": ["The clean face's reaction WCl₅ → WCl₄* + Cl* wasn't searched here."], "whole_molecule": {"held_by": "bonding of its W to an inhibitor's O", "shortest_distances_Å": {"its W to an inhibitor's O": 2.12}, "height_of_its_W_above_the_undisturbed_layer's_highest_heavy_atom_Å": 0.5, "bader_charge_of_the_bound_molecule_e": -0.1, "binding_energy_eV": {"r²SCAN+rVV10": -1.29, "rev-vdW-DF2": -1.09, "optB88-vdW": -1.29, "HSE06-D3(BJ)": -1.27, "spread": "0.20 eV (16%)"}, "vibrations": "estimated", "desorption": {"log10_prefactor_per_second_at_400_C": 17.9, "log10_rate_constant_per_second": {"r²SCAN+rVV10": [5.5, 8.3, 10.0], "rev-vdW-DF2": [7.5, 9.8, 11.3], "optB88-vdW": [5.5, 8.3, 10.0], "HSE06-D3(BJ)": [5.7, 8.4, 10.1], "spread": [2.0, 1.5, 1.3]}}}, "fastest_reaction_by_r²SCAN+rVV10_at_400_C": {"equation": "O–H* + WCl₅ → O–WCl₄* + HCl", "doubts": ["Some of these results are doubtful; see the notes after them."], "sort": "exchange of its Cl with the face's O–H", "lengths_at_its_top_Å": {"O–H, parting": 1.4, "H–Cl, forming": 1.44, "W–O, forming": 2.03}, "reaction_energy_with_the_by_product_in_the_gas_eV": {"r²SCAN+rVV10": -0.02, "rev-vdW-DF2": 0.02, "optB88-vdW": -0.2, "HSE06-D3(BJ)": -0.22, "spread": "0.24 eV"}, "vibrations": "calculated and from the clean face and estimated", "log10_prefactor_per_second_at_400_C": 13.2, "notes_on_the_results": {"doubts": ["Its saddle wasn't followed down to the reactants and the products.", "In the learned potential its products didn't keep the equation's bonds while they lay together on the surface, so only their energy apart is given."]}}, "other_reactions": [{"equation": "[C₂H₃O₂]* + WCl₅ → Cl* + [C₂H₃O₂]WCl₄, where the inhibitor's group is in square brackets", "doubts": ["Some of these results are doubtful; see the notes after them."], "r²SCAN+rVV10": {"reaction_energy_with_the_by_product_in_the_gas_eV": -0.24}, "notes_on_the_results": {"doubts": ["Its saddle is so flat that the precursor's and the reacting atoms' vibrations show no unstable mode, so it may be only a shoulder."]}}]}}, "comparison": {"about": "These are calculated steps on ideal slabs, and no forecast of whether or where a film grows, even where the methods agree. A rule that we built on such steps called 22 of 50 published cases of selective deposition rightly (44%), where always saying “no selectivity” gets 25. What follows comes from the same states as the rates above. The precursor's uptake is how often an empty site gains it for at least a second. Where the bound molecule stays that long, every collision is assumed to count, less any that a calculated saddle before that state turns back. Otherwise it's the collisions times the chance of its likeliest reaction that leaves its central atom there. It has a range where a product can fall back or carry that atom off, or where the whole molecule, if it ignored its neighbours, would fill most sites but leaves within a second, as the further step that uses that state up takes a second or no time. Where r²SCAN+rVV10 has a by-product leave within that second, its calculated exit is the further step, and gives no range. By our own criterion the inhibitor stays where a lone molecule takes the layer's form within 100 s at 100 Pa, and then can't return to the gas within a second. A form that loses an H to a metal, or an acidic one to a bare metallic nitride's N or a metal's adsorbed O (whose hop to the metal is assumed), stays instead unless it's over 0.2 eV uphill in free energy, with that H adsorbed or gone as H₂ at 0.1 Pa, and always where we lack the H's energy. The layer is then taken to be complete, unless heat removes one of its molecules, or takes one over the top of a scission on a metal (other than a β hydrogen's), within a second, which may only thin it, and the precursor then has no rate. Nor has it where a form that wouldn't last crosses such a top, or loses one of two fragments other than H, sooner than it returns to the gas. Otherwise, where no form stays the surface is taken to be clean, though a few molecules may still break there, and where only another form does, whose layer wasn't calculated, the precursor has no rate. A layer is full by our own cut-off on what a further molecule gains, and a missing molecule's site is as it was before the inhibitor came. Further bonds, cross-links and reactions of a molecule's leftover ligands are left out, and only a few sorts of loss were searched. A form that has given off a by-product is assumed not to return, though on a hydroxylated oxide it might, by taking a neighbouring OH's proton.", "the_inhibitor's_fate": {"W(110)": {"note": "These leave out a possible way of decomposing, which wasn't searched.", "r²SCAN+rVV10": ["stays", "stays", "may decompose"], "rev-vdW-DF2": ["stays", "stays but may not fill its layer", "may decompose"], "optB88-vdW": ["stays", "stays but may not fill its layer", "may decompose"]}, "SiO₂": {"r²SCAN+rVV10": ["is thinned by heat", "is thinned by heat", "is thinned by heat"], "rev-vdW-DF2": ["is thinned by heat", "is thinned by heat", "is thinned by heat"], "optB88-vdW": ["is thinned by heat", "is thinned by heat", "is thinned by heat"], "HSE06-D3(BJ)": ["is thinned by heat", "is thinned by heat", "is thinned by heat"], "ωB97M-V": ["is thinned by heat", "is thinned by heat", "is thinned by heat"]}}, "log10_of_the_precursor's_uptake_on_W(110)_over_that_on_SiO₂": {"without the inhibitor": {"r²SCAN+rVV10": [0.1, 0.7, 1.2], "rev-vdW-DF2": [1.3, 2.0, 2.3], "optB88-vdW": [0.1, 0.7, 1.2], "spread": [1.2, 1.3, 1.1]}}, "at_400_C": {"the inhibitor": "By r²SCAN+rVV10, on W(110) the inhibitor stays, and on SiO₂ it is thinned by heat. On W(110) heat breaks up a better-held molecule of the layer in very roughly 10^3 s (C₂H₃O₂* → C₂H₃O* + O*, +2.0 eV), though its fragments lie so high, where its path ended, that they would nearly always rejoin. What that leaves can differ from the calculated gap. On W(110) the layer may decompose far sooner than calculated, by a scission that wasn't searched. On SiO₂ heat removes a better-held molecule of the layer in about 10^-6 s (C₂H₃O₂* + H* → AcOH, +1.6 eV), but that uses up the acidic H, and so only thins it. What that leaves can differ from the calculated gap. The film's own surface is like W(110), so in this model further doses of the inhibitor would fare on the film as they do there.", "without the inhibitor": "By r²SCAN+rVV10, on W(110) the precursor binds by 6.1 eV and stays, and is assumed to be taken up at every collision, which is an upper limit, as any barrier on its way in is left out. On SiO₂ the precursor is taken up by reacting (O–H* + WCl₅ → O–WCl₄* + HCl), at about 10^3 s⁻¹. Its calculated uptake is within tenfold on the two by r²SCAN+rVV10 and optB88-vdW, but at least tenfold faster on W(110) by rev-vdW-DF2. It's over 1 s⁻¹ on both by all 3 methods."}}}